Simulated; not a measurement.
{"formula": "C24H31BN9Tl", "space_group": "R3m", "property": "spin–orbit splittings at the band edges", "method": {"name": "r²SCAN with spin–orbit coupling", "program": "dft", "known_error": "In our tests on 11 semiconductors with no atom heavier than tellurium, r²SCAN's split-off energies were typically 5% under the measured ones (in Carrier and Wei, arXiv:cond-mat/0403409), while its gaps are usually too narrow, and its spin splittings have had only one test against measurement (Sakano et al., arXiv:1205.3005)."}, "notes": ["The bands, and so the gap, were made self-consistent with spin–orbit coupling, with no atom moved.", "Coordinates of k are in the reciprocal axes of the conventional cell.", "The remaining notes are on the crystal's structure and ground state.", "In a crystal of molecules, the gap in r²SCAN+rVV10 was typically 35 to 45% narrower than by G₀W₀ in our tests."], "structure": {"cell": {"a": 16.663, "c": 7.97}, "sites": [["Tl", "3a", 0, 0, -0.0076], ["B", "3a", 0, 0, 0.4485], ["C", "9b", 0.0864, 0.9136, 0.5033], ["C", "9b", 0.1133, 0.8867, 0.2409], ["C", "9b", 0.118, 0.882, 0.9261], ["C", "9b", 0.1273, 0.8727, 0.4123], ["C", "9b", 0.1449, 0.8551, 0.0907], ["C", "9b", 0.1721, 0.8279, 0.4805], ["C", "18c", 0.1007, 0.3514, 0.0964], ["N", "9b", 0.0512, 0.9488, 0.3944], ["N", "9b", 0.0673, 0.9327, 0.2331], ["N", "9b", 0.2091, 0.7909, 0.5379], ["H", "3a", 0, 0, 0.5993], ["H", "9b", 0.0805, 0.9195, 0.6368], ["H", "9b", 0.143, 0.857, 0.8231], ["H", "18c", 0.023, 0.3818, 0.7499], ["H", "18c", 0.0428, 0.1931, 0.9143], ["H", "18c", 0.1167, 0.3907, 0.2131], ["H", "18c", 0.128, 0.4009, -0.0072]], "relaxed_in": "r²SCAN+rVV10", "starting_structure": "a measured one from the Crystallography Open Database"}, "values": {"r²SCAN_gap_without_the_coupling_eV": 4.42, "r²SCAN_gap_with_the_coupling_eV": 4.42, "valence_top_at": "zone-boundary point k = (0, 1, 0.5)", "conduction_bottom_at": "zone-boundary point k = (0, 1, 0.5)", "valence_spin_splitting_meV": 0, "valence_spin_splitting_coefficient_α_eV_Å": "under 0.05", "conduction_spin_splitting_meV": 0, "conduction_spin_splitting_coefficient_α_eV_Å": "under 0.05"}, "ground_state": {"method": "r²SCAN+rVV10", "program": "dft", "energy_above_hull_meV_per_atom": 193, "magnetic_order": "none"}, "notes_on_the_results": {"notes": ["Without the coupling, neither edge is a threefold level that lies clear of the other bands, so no split-off energy is given.", "Spins at the valence edge: the band's two branches lie within 1 meV of each other. Near the zone-boundary point k = (0, 1, 0.5) they have no splitting that is linear in k, or one with a coefficient under 0.05 eV Å.", "Spins at the conduction edge: the band's two branches lie within 1 meV of each other. Near the zone-boundary point k = (0, 1, 0.5) they have no splitting that is linear in k, or one with a coefficient under 0.05 eV Å. The fit gives about 0.010, which is too small to be resolved here."]}, "run_times": {"this_property": ["r²SCAN single point, 2 runs (66 atoms): 7 s (3×3×3 k-mesh) and 11 s (80 k-points) on 16 vCPUs (AMD EPYC).", "r²SCAN single point with band energies, 2 runs (66 atoms, 3×3×3 k-mesh): 10 s (bands at 11 k-points) and 22 s (bands at 29 k-points) on 16 vCPUs (AMD EPYC).", "r²SCAN+SOC single point with band energies (66 atoms, 3×3×3 k-mesh, with a search for the band edges over many further k-points): 71 s on 16 vCPUs (AMD EPYC).", "Together these used 32 vCPU-minutes."]}}